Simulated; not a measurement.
{"property": "how strain changes a point defect's energies", "host": "bcc Nb", "formula": "Nb", "defect": "Mn on a site of Nb", "symbol": "Mn_Nb", "method": "Plane-wave PAW DFT, in a supercell of 128 sites with 6×6×6 k-points, Methfessel–Paxton smearing of 0.2 eV and the defect's own symmetry, at 0 K and without vibrations, dispersion or spin–orbit coupling. It started on that site and was rattled and relaxed, and no other site was searched. PBEsol relaxed the atoms to 0.005 eV/Å without strain, and to 0.01 at each strain of the series. r²SCAN and RPBE each moved the atoms again, without strain. Each method has its own lattice and elastic constants, and its cutoff's middle is 390 eV in PBEsol, 570 eV in r²SCAN and 390 eV in RPBE. Each relaxed cell was searched for lower electronic states of that symmetry. A strained one starts from the unstrained structure and magnetic order, so another form may come lower under strain. Dipoles come from the stress less the perfect supercell's, averaged over the defect's own symmetry.", "known_error": "On about 4×4×4 k-points the main method (PBEsol, or RPBE in Fe, Co and Ni) missed 63 measured volumes of solutes and vacancies in elemental metals by just over 25% of their mean size on average, with every clear sign right, which narrowly fails a mark that was set beforehand. It was worst in iron and for both vacancies that were checked, whose contractions came out about twice the measured ones. No compound was checked. The series' departures from straight lines depend on the k-mesh, and are unsure.", "definitions": "Strain and stress are positive in tension. The conventional cell's a lies along x and its b in the plane of x and y, and tensors are listed as xx, yy, zz, yz, xz and xy. The elastic dipole is minus the formation energy's slope in the strain, with the atoms' chemical potentials fixed. The relaxation volume is that energy's slope in the pressure, where 1 Å³ is 6.24 meV/GPa. It's the crystal's change of volume at a fixed number of sites. An atom's listed neighbours are only its nearest, and may leave out bonds that are over about a tenth longer. Under biaxial strain the crystal is a film on the named plane with a free face, and under uniaxial stress a bar along the named direction with free sides, both by linear elasticity.", "notes": ["PBEsol's C44 for niobium is about half the measured one.", "The series has no value for the defect at a biaxial strain of -2%, a biaxial strain of -1%, a biaxial strain of +1% and a biaxial strain of +2%, since its run didn't finish."], "host_crystal": {"space_group": "Im-3m", "a_b_c_Å": {"PBEsol": [3.271, 3.271, 3.271], "r²SCAN": [3.303, 3.303, 3.303], "RPBE": [3.329, 3.329, 3.329]}, "volume_per_atom_Å3": {"PBEsol": 17.51, "r²SCAN": 18.02, "RPBE": 18.45}, "bulk_modulus_GPa": {"PBEsol": 182, "r²SCAN": 175, "RPBE": 163}, "elastic_constants_in_PBEsol_GPa": {"C11": 265, "C12": 141, "C44": 15}}, "structure_in_PBEsol": {"point_group_within_0.04_Å": "m-3m", "in_words": "One Mn has 8 Nb at 2.74 Å, and lies on a site of Nb, which in the perfect crystal has 8 neighbours at a mean 2.83 Å.", "nearest_atoms_Å": ["Mn 0.00 0.00 0.00", "Nb 1.58 1.58 -1.58", "Nb -1.58 -1.58 1.58", "Nb -1.58 -1.58 -1.58", "Nb -1.58 1.58 -1.58", "Nb 1.58 1.58 1.58", "Nb 1.58 -1.58 -1.58", "Nb 1.58 -1.58 1.58", "Nb -1.58 1.58 1.58"]}, "change_in_the_cell's_moment_μB": {"PBEsol": 0.0, "r²SCAN": 1.8, "RPBE": 0.0}, "guest's_moment_μB": {"PBEsol": 0.0, "r²SCAN": 3.4, "RPBE": 0.0}, "Bader_charges_and_volumes_in_PBEsol": "Mn -0.63 e and 15.3 Å³", "elastic_dipole_eV": {"PBEsol": [-8.4, -8.4, -8.4, 0.0, 0.0, 0.0], "r²SCAN": [-4.1, -4.1, -4.1, 0.0, 0.0, 0.0], "RPBE": [-7.8, -7.8, -7.8, 0.0, 0.0, 0.0]}, "relaxation_volume_Å3": {"PBEsol": -7.4, "r²SCAN": -3.8, "RPBE": -7.6}, "slopes_of_the_formation_energy": {"meV_per_%_of_biaxial_strain": {"(1 1 0)": {"PBEsol": 41, "r²SCAN": 19, "RPBE": 41}}, "meV_per_%_of_strain_under_uniaxial_stress": {"[1 0 0]": {"PBEsol": 26, "r²SCAN": 12, "RPBE": 23}}}, "agreement_of_the_methods": "Each of the defect's volumes and slopes has 3 methods. Of the 3 that aren't close to zero, they agree on every sign, and their range is a median 52% of the largest size.", "series_in_PBEsol": {"hydrostatic_pressure": {"volume_change_%": [-1.5, 0.0, 1.5], "pressure_GPa": [2.82, 0.0, -2.65], "defect": {"change_in_formation_energy_meV": [-128, 0, 124], "mean_distance_from_Mn_to_its_8_nearest_Nb_Å": [2.726, 2.739, 2.753]}}, "biaxial_strain_on_(1 1 0)": {"strain_%": [-2.0, -1.0, 0.0, 1.0, 2.0], "stress_GPa": [-2.98, -1.47, 0.0, 1.09, 1.8], "volume_change_per_unit_strain": 0.49, "defect": {"change_in_formation_energy_meV": [null, null, 0, null, null], "mean_distance_from_Mn_to_its_8_nearest_Nb_Å": [null, null, 2.739, null, null]}}, "uniaxial_stress_along_[1 0 0]": {"strain_%": [-1.0, 0.0, 1.0], "stress_GPa": [-1.64, 0.0, 1.69], "volume_change_per_unit_strain": 0.3, "defect": {"change_in_formation_energy_meV": [-28, 0, 24], "mean_distance_from_Mn_to_its_8_nearest_Nb_Å": [2.737, 2.739, 2.741]}}}, "run_times": ["PBEsol relaxation, in the DFT code (128 atoms): 471 s on 32 vCPUs (AMD EPYC).", "PBEsol relaxation and search for lower states of the perfect supercell, in the DFT code (128 atoms): 96 s on 32 vCPUs (AMD EPYC).", "PBEsol relaxation and search for lower states, in the DFT code, in which at least one calculation stopped for want of memory: 902 s on 32 vCPUs (AMD EPYC).", "PBEsol relaxation and search for lower states, in the DFT code (128 atoms): 1,097 s on 32 vCPUs (AMD EPYC).", "PBEsol relaxations and searches for lower states under strain of the perfect supercell, in the DFT code, 3 runs (128 atoms): 195 to 1,196 s each on 32 vCPUs (AMD EPYC).", "PBEsol relaxations and searches for lower states under strain, in the DFT code, in which at least one calculation stopped for want of memory, 4 runs (128 atoms): 400 to 6,524 s each on 32 vCPUs (Intel Xeon).", "PBEsol relaxations and searches for lower states under strain, in the DFT code, 2 runs (128 atoms): 1,232 to 2,748 s each on 32 vCPUs (AMD EPYC).", "r²SCAN relaxation and search for lower states of the perfect supercell, in the DFT code (128 atoms): 273 s on 32 vCPUs (AMD EPYC 9755).", "r²SCAN relaxation and search for lower states, in the DFT code (128 atoms): 571 s on 32 vCPUs (AMD EPYC 9755).", "RPBE relaxation and search for lower states of the perfect supercell, in the DFT code (128 atoms): 129 s on 32 vCPUs (AMD EPYC).", "RPBE relaxation and search for lower states, in the DFT code (128 atoms): 660 s on 32 vCPUs (AMD EPYC 9755)."]}